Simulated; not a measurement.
{"formula": "Na2LiTlCl4", "space_group": "Cmcm", "property": "orbital make-up of the electronic states", "method": {"name": "r²SCAN+rVV10, with Löwdin's projections of the states", "program": "our DFT code", "known_error": "In our tests on 61 crystals, our DFT code and VASP agreed within 0.05 eV on a centre and 1 point on a share nine times in ten, but another choice of orbitals often changes a share by 10 to 60% of itself, and typically moves a centre by 0.1 eV, or by 0.3 for an early metal's d and 0.7 for a metal's p."}, "notes": ["Our DFT code projects the states on free atoms' orbitals, made orthogonal by Löwdin's method, and our own script averages over energy, so counts and shares are approximate.", "A shell's centre is the mean energy of the middle 80% of its filled states, over all its element's atoms, and its marks are the means around their 10% and 90% points. Its count includes its share of the bonds, so a formally empty shell has one too.", "Energies are from the valence-band top, and states are counted down to −17 eV. A shell may have gaps between its marks, so its centre is a mean and needn't be a level. Weight in a distant band can pull a mark far out, and the centre too.", "The shares of the highest filled and the lowest empty state are means over any states that are degenerate with them. Those within 0.3 eV can differ, since a flatter band nearby can outweigh that state.", "The rest of the states lies in shells that aren't named, such as most elements' outer s, or in no orbital, as between the atoms. Most metals' empty p shells aren't projected on, so their neighbours' counts and shares take in part of that weight.", "These states are calculated without spin–orbit coupling, which would split Tl 6p.", "The remaining notes are on the crystal's structure and ground state.", "Without spin–orbit coupling, the gap in r²SCAN+rVV10 of a halide of Tl or Pb is typically about 10% too narrow.", "With spin–orbit coupling a gap in r²SCAN+rVV10 is usually too narrow, so it needn't be nearer the real one than the gap without."], "values": {"filled_shells": {"Tl 6s": {"electrons_per_atom": 1.9, "centre_eV": -2.72, "lower_mark_eV": -4.1, "upper_mark_eV": -0.1}, "Tl 6p": {"electrons_per_atom": 0.7, "centre_eV": null, "lower_mark_eV": null, "upper_mark_eV": -1.1}, "Cl 3p": {"electrons_per_atom": 5.7, "centre_eV": -1.41, "lower_mark_eV": -2.5, "upper_mark_eV": -0.6}}, "shares_within_0.3_eV_of_the_valence_band_top_percent": {"Cl 3p": 70, "Tl 6s": 28, "the rest": 1}, "shares_within_0.3_eV_of_the_conduction_band_bottom_percent": {"Tl 6p": 76, "Cl 3p": 13, "the rest": 11}, "shares_of_the_highest_filled_state_percent": {"Cl 3p": 70, "Tl 6s": 29, "the rest": 1}, "shares_of_the_lowest_empty_state_percent": {"Tl 6p": 76, "Cl 3p": 13, "the rest": 12}}, "structure": {"cell": {"a": 4.008, "b": 13.733, "c": 13.674}, "sites": [["Na", "8f", 0, 0.3719, 0.048], ["Li", "4c", 0, 0.8411, 0.25], ["Tl", "4c", 0, 0.1141, 0.25], ["Cl", "4a", 0, 0, 0], ["Cl", "4c", 0, 0.429, 0.25], ["Cl", "8f", 0, 0.2594, 0.616]], "relaxed_in": "r²SCAN+rVV10", "starting_structure": "a calculated one from the Alexandria database"}, "ground_state": {"method": "r²SCAN+rVV10", "program": "our DFT code", "energy_above_hull_meV_per_atom": 27, "magnetic_order": "none"}, "notes_on_the_results": {"notes": ["Part of Tl 6p lies far down, among the s bands, which pull its lower mark down to −13.8 eV, and can pull its centre too, which comes out at −3.95 eV, so neither is given as a value."]}, "run_times": {"this_property": ["Our DFT code, r²SCAN+rVV10 single point with density of states (16 atoms, 147 k-points, 900-point k-mesh for the density of states): 78 s on 16 vCPUs (Intel Xeon)."]}}